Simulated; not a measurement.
{"formula": "Gd3Cu4Ge4", "space_group": "Immm", "property": "magnetic moments under pressure", "method": {"name": "r²SCAN, from cells of slightly less and more volume with the shape and atoms relaxed, at 0 K", "program": "dft", "known_error": "In our tests of r²SCAN on three strongly magnetic metals, the net moment's fall with pressure was within 12% of the measured one in two of them, but three times too small in YFe₂, and in 29 crystals whose d ln m/d ln V was 1 or more, another meta-GGA found no magnetic order in half, and typically differed by a factor of two in the rest."}, "notes": ["The remaining notes are on the crystal's structure and ground state.", "r²SCAN can choose the wrong magnetic order in a metal."], "caution": "The crystal's structure or ground state is in some doubt; see the notes after the results.", "structure": {"cell": {"a": 4.225, "b": 6.637, "c": 13.991}, "sites": [["Gd", "2a", 0, 0, 0], ["Gd", "4j", 0.5, 0, 0.3682], ["Cu", "8l", 0, 0.3128, 0.3326], ["Ge", "4h", 0, 0.1889, 0.5], ["Ge", "4i", 0, 0, 0.2165]], "relaxed_in": "r²SCAN", "starting_structure": "a calculated one from the Materials Project"}, "values": {"log_moment_slope_with_log_volume": 0.03, "hydrostatic_bulk_modulus_GPa": 103}, "ground_state": {"method": "r²SCAN", "program": "dft", "energy_above_hull_meV_per_atom": 0, "magnetic_order": "antiferromagnetic", "kind_of_order_is_decided_in_this_method": false}, "notes_on_the_results": {"notes": ["With 2% less and more volume (steps of 0.02 in ln V), and the shape and atoms relaxed, in the same magnetic order, the pressure changes by +2.16 and −1.97 GPa, which is a bulk modulus of 103 GPa. Each 1% of volume changes a by 0.30%, b by 0.36% and c by 0.34%.", "The integral of the spin density's size, which is 2.01 μB per atom, changes by −0.06% when squeezed and by +0.06% when stretched, so d ln m/d ln V is 0.03.", "The remaining notes are on the crystal's structure and ground state.", "The magnetic order is undecided, since the lowest states are too close to rank with confidence."]}, "run_times": {"this_property": ["r²SCAN relaxation in a fixed cell, 6 runs (22 atoms, 240 k-points, spin-polarised): from 63 s (2 steps) to 1.8 min (4 steps) on 16 vCPUs (AMD EPYC), summing to 7.8 min."]}}